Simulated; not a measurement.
{"material": "amorphous Sn₇₁Zn₂₉ oxide", "family": "amorphous oxide semiconductors", "design": {"base": "Sn", "second": "Zn", "second_percent": 29, "third": null, "third_percent": 0, "fourth": null, "fourth_percent": 0}, "nominal_atomic_percent": {"O": 63.1, "Sn": 26.2, "Zn": 10.7}, "method": "One cell of this glass, which learned potentials quenched from the melt and DFT then relaxed. One cell's values scatter about the glass's. Springs kept the hot anions from pairing. So fast a quench leaves more disorder than a real glass has, and the composition may really crystallise or unmix. VASP then calculated the cells in r²SCAN+rVV10 at one k-point, without spin. A cell counts as relaxed if no force is over 0.15 eV/Å. A learned potential proposes how the ions follow a strain or a field, and directions in which it slides are pinned. That can leave one cell's modulus a fifth too high. The moduli are Voigt's averages, an upper bound. Neighbours are counted within 1.32 times the cation's usual distance to its three nearest anions, and their means are over the cations. The mean bond length averages each kind of bond's median. The formation energy is from the elements' crystals and molecules, whose runs had their own cutoff and k-meshes, with no correction. The electrons' responses are plain r²SCAN's. The spectrum is of independent electrons on a finer mesh, with the empty bands raised by HSE06's shift. Tauc's line is fitted where α is 30,000 to 200,000 per cm, and no gap is given where it ends well below the cells' lowest transitions. The index is at 633 nm, from ε∞ in a finite field, with that spectrum's dispersion.", "check_against_measurements": {"summary": "Against measurements on dense films and bulk glasses of oxides and oxynitrides, this method's mean error, and its root-mean-square error in a change, were: density 1% low and 5% (45 cases); Young's modulus 18% low and 21% (29 cases); index 1% high and 3% (34 cases); dielectric constant κ 3% low and 37% (76 cases); Tauc gap 13% low and 23% (31 cases, and 1 with no value). Over amorphous materials of all sorts, they were 1% high and 2% for 50 bond lengths, and 1% high and 13% for 53 coordination numbers. No formation energy or thermal conductivity was compared.", "properties": {"density": {"bar": "met", "least_change_taken_as_resolved": "12%"}, "Young's modulus": {"bar": "missed, with an error in a change of 21% (23% among films), against a bar of 11% and 64% for predicting no change", "least_change_taken_as_resolved": "26%"}, "refractive index": {"bar": "missed, with an error in a change of 4.1% among films, against a bar of 3.5% and 19% for predicting no change", "least_change_taken_as_resolved": "7%"}, "dielectric constant κ": {"bar": "missed, with an error in a change of 37% (45% among films), against a bar of 15% and 90% for predicting no change", "least_change_taken_as_resolved": "57%"}, "mean bond length": {"bar": "missed, with an error in a change of 2.7% among films, against a bar of 2% and 22% for predicting no change", "least_change_taken_as_resolved": "4%"}, "mean coordination number": {"bar": "missed, with an error in a change of 13% (15% among films), against a bar of 10% and 69% for predicting no change", "least_change_taken_as_resolved": "17%"}}}, "atoms_in_the_cell": {"O": 62, "Sn": 26, "Zn": 10}, "density_g_per_cm3": 6.447, "youngs_modulus_gpa": 113.445, "mean_coordination": 5.528, "mean_bond_length_angstrom": 2.058, "formation_energy_ev_per_atom": -1.734, "bulk_modulus_gpa": 109.499, "shear_modulus_gpa": 42.735, "failures": [], "structure_from_the_learned_potential": {"cubic_cell_side_angstrom": 10.708, "positions_angstrom": {"O": [[8.541, 9.573, 9.847], [5.525, 2.505, 6.952], [2.741, 3.132, 7.332], [5.189, 7.953, 8.668], [4.877, 7.744, 6.037], [5.422, 5.002, 3.146], [10.643, 3.583, 7.677], [7.115, 2.059, 1.684], [8.249, 5.641, 2.656], [2.825, 5.272, 3.908], [7.029, 0.344, 4.966], [9.575, 7.218, 0.077], [7.966, 6.904, 8.088], [4.537, 4.904, 5.837], [0.673, 7.784, 4.32], [9.91, 10.346, 1.589], [3.741, 4.922, 9.146], [3.38, 7.71, 3.435], [3.297, 10.004, 8.76], [9.354, 2.249, 4.194], [6.849, 10.082, 7.557], [7.157, 10.155, 2.213], [6.671, 2.362, 9.476], [3.608, 2.458, 4.431], [9.655, 3.813, 1.286], [6.876, 5.889, 5.523], [6.372, 4.865, 7.873], [6.972, 7.744, 0.611], [0.972, 3.021, 4.903], [1.678, 6.342, 9.44], [3.816, 2.113, 9.53], [9.068, 4.561, 9.622], [8.364, 3.608, 6.442], [4.13, 1.712, 1.684], [4.786, 6.634, 0.911], [3.39, 4.127, 1.132], [1.101, 3.867, 10.12], [7.614, 8.439, 5.306], [9.147, 8.224, 2.921], [1.308, 2.051, 2.06], [1.296, 6.005, 1.376], [4.495, 9.688, 1.365], [4.778, 10.525, 3.826], [9.008, 1.63, 10.085], [10.047, 10.391, 4.942], [1.424, 1.187, 9.965], [1.812, 8.381, 6.896], [0.483, 9.117, 9.506], [6.53, 4.568, 0.296], [1.828, 10.422, 4.213], [6.059, 10.453, 10.215], [0.973, 0.996, 7.045], [1.559, 9.344, 1.863], [8.938, 0.992, 7.244], [3.918, 0.326, 6.562], [10.457, 6.391, 8.052], [6.201, 2.705, 4.311], [6.232, 7.416, 3.36], [3.163, 7.983, 10.53], [1.749, 5.544, 6.503], [9.542, 6.015, 5.578], [9.837, 8.793, 7.034]], "Sn": [[2.17, 8.348, 8.878], [4.636, 6.441, 4.38], [5.146, 3.49, 8.788], [7.608, 0.548, 9.007], [0.388, 7.107, 6.197], [7.967, 3.217, 0.208], [2.536, 2.448, 0.5], [10.431, 5.392, 0.28], [5.174, 8.445, 10.626], [8.463, 8.977, 1.145], [6.417, 3.964, 5.85], [0.043, 9.481, 3.278], [2.695, 4.025, 5.437], [3.068, 5.9, 0.246], [5.748, 0.603, 1.301], [10.125, 2.296, 6.093], [6.132, 6.83, 7.283], [5.123, 1.237, 5.273], [1.76, 4.65, 8.313], [3.239, 9.583, 2.936], [8.402, 10.05, 6.146], [6.504, 5.97, 1.727], [9.513, 8.074, 8.917], [8.208, 6.846, 4.224], [8.942, 5.093, 7.642], [2.703, 1.116, 8.091]], "Zn": [[6.421, 9.326, 3.875], [1.701, 6.627, 3.15], [4.854, 9.528, 7.425], [1.019, 10.042, 6.105], [0.689, 10.341, 0.316], [4.465, 3.425, 2.74], [10.584, 2.372, 9.325], [1.957, 1.602, 3.832], [7.707, 1.609, 3.53], [10.427, 2.916, 2.791]]}}, "structure_relaxed_by_dft": {"cubic_cell_side_angstrom": 10.682, "positions_angstrom": {"O": [[8.525, 9.559, 9.818], [5.501, 2.499, 6.948], [2.726, 3.125, 7.32], [5.167, 7.908, 8.643], [4.863, 7.736, 6.007], [5.427, 4.979, 3.131], [10.612, 3.576, 7.66], [7.077, 2.067, 1.674], [8.246, 5.634, 2.613], [2.821, 5.251, 3.886], [7.007, 0.329, 4.958], [9.566, 7.218, 0.092], [7.96, 6.898, 8.067], [4.528, 4.893, 5.818], [0.66, 7.77, 4.308], [9.881, 10.341, 1.591], [3.735, 4.928, 9.121], [3.373, 7.69, 3.433], [3.294, 9.988, 8.744], [9.31, 2.253, 4.193], [6.823, 10.039, 7.539], [7.139, 10.142, 2.219], [6.674, 2.363, 9.431], [3.597, 2.449, 4.427], [9.63, 3.796, 1.298], [6.868, 5.863, 5.49], [6.366, 4.873, 7.851], [6.956, 7.731, 0.595], [0.961, 3.017, 4.883], [1.667, 6.331, 9.423], [3.819, 2.121, 9.516], [9.028, 4.564, 9.611], [8.339, 3.584, 6.44], [4.093, 1.69, 1.687], [4.768, 6.624, 0.918], [3.382, 4.119, 1.127], [1.092, 3.854, 10.102], [7.588, 8.383, 5.329], [9.115, 8.218, 2.927], [1.3, 2.03, 2.05], [1.291, 5.994, 1.382], [4.481, 9.659, 1.361], [4.765, 10.504, 3.812], [8.992, 1.617, 10.073], [10.012, 10.383, 4.93], [1.433, 1.18, 9.932], [1.825, 8.35, 6.875], [0.487, 9.107, 9.47], [6.495, 4.546, 0.269], [1.821, 10.392, 4.211], [6.049, 10.437, 10.188], [0.964, 0.996, 7.034], [1.551, 9.315, 1.851], [8.908, 0.981, 7.241], [3.89, 0.33, 6.536], [10.437, 6.366, 8.035], [6.19, 2.692, 4.297], [6.224, 7.397, 3.341], [3.152, 7.976, 10.513], [1.75, 5.532, 6.483], [9.521, 5.985, 5.56], [9.829, 8.766, 7.004]], "Sn": [[2.174, 8.33, 8.855], [4.634, 6.415, 4.356], [5.149, 3.506, 8.789], [7.593, 0.549, 8.975], [0.389, 7.085, 6.181], [7.953, 3.205, 0.207], [2.526, 2.445, 0.499], [10.394, 5.381, 0.299], [5.161, 8.43, 10.589], [8.441, 8.964, 1.141], [6.403, 3.945, 5.838], [0.041, 9.473, 3.27], [2.688, 4.013, 5.422], [3.058, 5.891, 0.247], [5.721, 0.601, 1.301], [10.095, 2.282, 6.08], [6.147, 6.841, 7.239], [5.112, 1.234, 5.265], [1.746, 4.641, 8.295], [3.228, 9.559, 2.928], [8.376, 10.013, 6.133], [6.487, 5.954, 1.703], [9.497, 8.058, 8.897], [8.2, 6.82, 4.203], [8.914, 5.074, 7.632], [2.706, 1.124, 8.073]], "Zn": [[6.394, 9.292, 3.88], [1.695, 6.61, 3.15], [4.823, 9.489, 7.384], [1.02, 10.012, 6.099], [0.681, 10.327, 0.313], [4.458, 3.406, 2.732], [10.564, 2.337, 9.291], [1.953, 1.596, 3.825], [7.689, 1.578, 3.503], [10.411, 2.905, 2.804]]}}, "run_times": ["melt and quench on the learned potential PET-MAD-S 1.6 (with VASP's single points, to correct its pressure), 6 runs (98 to 100 atoms): 2,929 to 8,832 s each on 16 vCPUs (AMD EPYC).", "r²SCAN+rVV10 relaxation in VASP, 6 runs (98 to 100 atoms): 964 to 4,778 s each on 16 vCPUs (AMD EPYC, Intel Xeon).", "r²SCAN response to a field in VASP, 4 runs (98 to 100 atoms): 1,478 to 6,159 s each on 16 vCPUs (AMD EPYC, Intel Xeon).", "r²SCAN+rVV10 force constants in VASP, 4 runs (98 to 100 atoms): 1,441 to 2,255 s each on 16 vCPUs (AMD EPYC, Intel Xeon).", "r²SCAN+rVV10 elastic constants in VASP, 6 runs (98 to 100 atoms): 2,353 to 4,374 s each on 16 vCPUs (AMD EPYC, Intel Xeon).", "HSE06 levels in VASP, 4 runs (98 to 100 atoms): 367 to 431 s each on 16 vCPUs (AMD EPYC, Intel Xeon).", "r²SCAN optical spectrum in VASP, 4 runs (98 to 100 atoms): 1,226 to 1,951 s each on 16 vCPUs (AMD EPYC, Intel Xeon)."]}